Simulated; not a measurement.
{"formula": "Ba3SnI8", "space_group": "C222", "property": "Bader charges", "method": {"name": "r²SCAN+rVV10, with Bader's analysis of the density", "program": "our DFT code", "known_error": "In our tests on over 100 crystals, our DFT code's and VASP's mean charges of an element differed by 0.01 e in the median, and by about 0.3 e at most, in perchlorates, where our DFT code's match a calculation with all the electrons."}, "notes": ["Sites are numbered by element in the order of the structure's list, and are given only where an element's atoms differ by 0.05 e or more.", "A Bader charge is not an oxidation state: in a salt it's usually smaller, and in an alloy it also counts how the atoms share the space.", "Our own script averages the atoms' charges, and gives any maximum of the density on a bond between two like atoms of a non-metal or metalloid to those atoms.", "The values leave out spin–orbit coupling.", "The remaining notes are on the crystal's structure and ground state.", "The gap of a halide in r²SCAN+rVV10 is typically 25 to 35% too narrow, by our tests.", "With spin–orbit coupling a gap in r²SCAN+rVV10 is usually too narrow, so it needn't be nearer the real one than the gap without."], "structure": {"cell": {"a": 9.441, "b": 13.67, "c": 9.75}, "sites": [["Ba", "2a", 0, 0, 0], ["Ba", "4k", 0.25, 0.25, 0.7462], ["Sn", "2d", 0, 0, 0.5], ["I", "4g", 0, 0.251, 0], ["I", "4h", 0, 0.233, 0.5], ["I", "8l", 0.2402, -0.0012, 0.7331]], "relaxed_in": "r²SCAN+rVV10", "starting_structure": "a calculated one from the Alexandria database"}, "values": {"mean_charges_e": {"Ba": 1.5, "Sn": 0.98, "I": -0.69}, "charges_of_unlike_sites_e": {"I1": -0.76, "I2": -0.66, "I3": -0.66}, "mean_basin_volumes_Å3": {"Ba": 29.5, "Sn": 25.6, "I": 59.0}}, "ground_state": {"method": "r²SCAN+rVV10", "program": "our DFT code", "energy_above_hull_meV_per_atom": 111, "magnetic_order": "none"}, "notes_on_the_results": {"notes": ["The basins leave out 7% of the cell, where the density is under 0.001 electrons per bohr³."]}, "run_times": {"this_property": ["Our DFT code, r²SCAN+rVV10 single point with Bader charges (12 atoms, 60 k-points): 90 s on 4 vCPUs (Intel Xeon)."]}}